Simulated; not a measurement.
{"formula": "ZrTiSb", "space_group": "P4/nmm", "property": "Bader charges", "method": {"name": "r²SCAN, with Bader's analysis of the density", "program": "our DFT code", "known_error": "In our tests on over 100 crystals, our DFT code's and VASP's mean charges of an element differed by 0.01 e in the median, and by about 0.3 e at most, in perchlorates, where our DFT code's match a calculation with all the electrons."}, "notes": ["A Bader charge is not an oxidation state: in a salt it's usually smaller, and in an alloy it also counts how the atoms share the space.", "Our own script averages the atoms' charges, and gives any maximum of the density on a bond between two like atoms of a non-metal or metalloid to those atoms.", "Electrons between the atoms, as in an electride, count as an atom's unless the density has a maximum there.", "The values leave out spin–orbit coupling."], "caution": "The crystal's structure or ground state is in some doubt; see the notes after the results.", "values": {"mean_charges_e": {"Zr": 1.19, "Ti": 0.75, "Sb": -1.93}, "mean_basin_volumes_Å3": {"Zr": 17.5, "Ti": 13.9, "Sb": 30.4}}, "structure": {"origin_choice": 2, "cell": {"a": 3.963, "c": 7.87}, "sites": [["Zr", "2c", 0.25, 0.25, 0.3653], ["Ti", "2a", 0.75, 0.25, 0], ["Sb", "2c", 0.25, 0.25, 0.7431]], "relaxed_in": "r²SCAN", "starting_structure": "a calculated one from the Alexandria database"}, "ground_state": {"method": "r²SCAN", "program": "our DFT code", "energy_above_hull_meV_per_atom": 0, "magnetic_order": "antiferromagnetic"}, "notes_on_the_results": {"notes": ["The remaining notes are on the crystal's structure and ground state.", "Only some starts reach its moments, and DFT often gives such a metal moments that the real one lacks, so this one's may not be real.", "In its magnetic order, a distortion strains the crystal by up to 0.8% and shifts atoms by up to 0.02 Å, which is averaged out in the structure that is given."]}, "run_times": {"this_property": ["Our DFT code, r²SCAN single point with Bader charges (12 atoms, 400 k-points, spin-polarised): 89 s on 16 vCPUs (AMD EPYC)."]}}